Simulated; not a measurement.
{"series": "recombinative desorption, as the strain changes (reaction: H* + H* → H₂(g); crystal: Ge; face: (001)-2×1; cover of the other sites: none; at neighbouring atoms of two dimers in one row (Ge–H and Ge–H))", "what_changes": "the strain", "about": "These values are gathered from the members' own records, and the series may have further members that aren't given here. A pair of members is compared in the methods that have both. The methods disagree on it if two put it in opposite orders, each by more than any stated margin, and it's otherwise too close to tell if one is within that margin. Signs are counted likewise. A percentage is null where the mean size is within the margin. Agreement between methods doesn't show that they're right.", "quantities": [{"quantity": "the barrier from the lowest earlier minimum on the surface to the saddle, in eV", "methods_and_checks": ["Plane-wave PAW DFT on slabs in the DFT code, with no zero-point terms. A learned potential proposed the structures, r²SCAN+rVV10 converged them, and any other method is a single point on those. This sort of step missed our check against measurements. Against 6 measured barriers to the desorption of H₂ from Si, Ge and diamond, and of HCl and HBr from Ge, with zero-point terms added and the lowest of our mechanisms for each, r²SCAN+rVV10 was off by 0.33 eV on average (15% of their mean size), and too high in 4. On the same structures the error was 0.34 eV (15%) in HSE06-D3(BJ), 0.43 eV (19%) in rev-vdW-DF2, 0.49 eV (21%) in RPBE. Of 8 differences over 0.3 eV between those cases, r²SCAN+rVV10 had the right sign in 8, and was off by 0.63 eV (39%) on average. Most of the references rest on desorption peaks with an assumed prefactor, and are uncertain by about 15%. The largest misses, on diamond, are each for one mechanism. RPBE has no dispersion term, so can put a state that dispersion binds, as it does a large adsorbed molecule, far too high. The methods' agreement is therefore also counted without it."], "members": [{"member": "strained by −3.0% in its plane", "note": "Its own record lists a doubt. The program warned of one of its states in HSE06-D3(BJ).", "r²SCAN+rVV10": 1.82, "HSE06-D3(BJ)": 1.97, "rev-vdW-DF2": 0.95, "RPBE": 0.92}, {"member": "strained by −1.5% in its plane", "r²SCAN+rVV10": 1.48, "HSE06-D3(BJ)": 1.56, "rev-vdW-DF2": 1.21, "RPBE": 1.24}, {"member": "none", "r²SCAN+rVV10": 1.53, "HSE06-D3(BJ)": 1.61, "rev-vdW-DF2": 1.26, "RPBE": 1.3}, {"member": "strained by +1.5% in its plane", "r²SCAN+rVV10": 1.58, "HSE06-D3(BJ)": 1.66, "rev-vdW-DF2": 1.3, "RPBE": 1.35}], "agreement": {"margin": 0.03, "all methods but RPBE": {"on_each_member's_sign": {"agree": 4, "disagree": 0}, "on_each_pair's_order": {"agree": 3, "disagree": 3}}, "all methods": {"on_each_member's_sign": {"agree": 4, "disagree": 0}, "on_each_pair's_order": {"agree": 3, "disagree": 3}}, "HSE06-D3(BJ) against r²SCAN+rVV10": {"on_each_member's_sign": {"agree": 4, "disagree": 0}, "on_each_pair's_order": {"agree": 6, "disagree": 0}, "mean_difference": 0.0975, "mean_absolute_difference_as_percent_of_the_mean_size": 6.1, "mean_absolute_difference_in_changes_between_members_as_percent_of_their_mean_size": 19.6}, "rev-vdW-DF2 against r²SCAN+rVV10": {"on_each_member's_sign": {"agree": 4, "disagree": 0}, "on_each_pair's_order": {"agree": 3, "disagree": 3}, "mean_difference": -0.423, "mean_absolute_difference_as_percent_of_the_mean_size": 26.4, "mean_absolute_difference_in_changes_between_members_as_percent_of_their_mean_size": 169.2}, "RPBE against r²SCAN+rVV10": {"on_each_member's_sign": {"agree": 4, "disagree": 0}, "on_each_pair's_order": {"agree": 3, "disagree": 3}, "mean_difference": -0.4, "mean_absolute_difference_as_percent_of_the_mean_size": 25.0, "mean_absolute_difference_in_changes_between_members_as_percent_of_their_mean_size": 188.8}}}, {"quantity": "the largest rise on the whole way from the reactants to the products, any desorption included, in eV", "methods_and_checks": ["Plane-wave PAW DFT on slabs in the DFT code, with no zero-point terms. A learned potential proposed the structures, r²SCAN+rVV10 converged them, and any other method is a single point on those. This sort of step missed our check against measurements. Against 6 measured barriers to the desorption of H₂ from Si, Ge and diamond, and of HCl and HBr from Ge, with zero-point terms added and the lowest of our mechanisms for each, r²SCAN+rVV10 was off by 0.33 eV on average (15% of their mean size), and too high in 4. On the same structures the error was 0.34 eV (15%) in HSE06-D3(BJ), 0.43 eV (19%) in rev-vdW-DF2, 0.49 eV (21%) in RPBE. Of 8 differences over 0.3 eV between those cases, r²SCAN+rVV10 had the right sign in 8, and was off by 0.63 eV (39%) on average. Most of the references rest on desorption peaks with an assumed prefactor, and are uncertain by about 15%. The largest misses, on diamond, are each for one mechanism. RPBE has no dispersion term, so can put a state that dispersion binds, as it does a large adsorbed molecule, far too high. The methods' agreement is therefore also counted without it."], "members": [{"member": "strained by −3.0% in its plane", "note": "Its own record lists a doubt. The program warned of one of its states in HSE06-D3(BJ).", "r²SCAN+rVV10": 1.82, "HSE06-D3(BJ)": 1.97, "rev-vdW-DF2": 0.95, "RPBE": 0.92}, {"member": "strained by −1.5% in its plane", "r²SCAN+rVV10": 1.48, "HSE06-D3(BJ)": 1.56, "rev-vdW-DF2": 1.21, "RPBE": 1.24}, {"member": "none", "r²SCAN+rVV10": 1.53, "HSE06-D3(BJ)": 1.61, "rev-vdW-DF2": 1.26, "RPBE": 1.3}, {"member": "strained by +1.5% in its plane", "r²SCAN+rVV10": 1.58, "HSE06-D3(BJ)": 1.66, "rev-vdW-DF2": 1.3, "RPBE": 1.35}], "agreement": {"margin": 0.03, "all methods but RPBE": {"on_each_member's_sign": {"agree": 4, "disagree": 0}, "on_each_pair's_order": {"agree": 3, "disagree": 3}}, "all methods": {"on_each_member's_sign": {"agree": 4, "disagree": 0}, "on_each_pair's_order": {"agree": 3, "disagree": 3}}, "HSE06-D3(BJ) against r²SCAN+rVV10": {"on_each_member's_sign": {"agree": 4, "disagree": 0}, "on_each_pair's_order": {"agree": 6, "disagree": 0}, "mean_difference": 0.0975, "mean_absolute_difference_as_percent_of_the_mean_size": 6.1, "mean_absolute_difference_in_changes_between_members_as_percent_of_their_mean_size": 19.6}, "rev-vdW-DF2 against r²SCAN+rVV10": {"on_each_member's_sign": {"agree": 4, "disagree": 0}, "on_each_pair's_order": {"agree": 3, "disagree": 3}, "mean_difference": -0.423, "mean_absolute_difference_as_percent_of_the_mean_size": 26.4, "mean_absolute_difference_in_changes_between_members_as_percent_of_their_mean_size": 169.2}, "RPBE against r²SCAN+rVV10": {"on_each_member's_sign": {"agree": 4, "disagree": 0}, "on_each_pair's_order": {"agree": 3, "disagree": 3}, "mean_difference": -0.4, "mean_absolute_difference_as_percent_of_the_mean_size": 25.0, "mean_absolute_difference_in_changes_between_members_as_percent_of_their_mean_size": 188.8}}}, {"quantity": "the reaction energy, in eV", "methods_and_checks": ["Plane-wave PAW DFT on slabs in the DFT code, with no zero-point terms. A learned potential proposed the structures, r²SCAN+rVV10 converged them, and any other method is a single point on those. This sort of step missed our check against measurements. Against 6 measured barriers to the desorption of H₂ from Si, Ge and diamond, and of HCl and HBr from Ge, with zero-point terms added and the lowest of our mechanisms for each, r²SCAN+rVV10 was off by 0.33 eV on average (15% of their mean size), and too high in 4. On the same structures the error was 0.34 eV (15%) in HSE06-D3(BJ), 0.43 eV (19%) in rev-vdW-DF2, 0.49 eV (21%) in RPBE. Of 8 differences over 0.3 eV between those cases, r²SCAN+rVV10 had the right sign in 8, and was off by 0.63 eV (39%) on average. Most of the references rest on desorption peaks with an assumed prefactor, and are uncertain by about 15%. The largest misses, on diamond, are each for one mechanism. RPBE has no dispersion term, so can put a state that dispersion binds, as it does a large adsorbed molecule, far too high. The methods' agreement is therefore also counted without it."], "members": [{"member": "strained by −3.0% in its plane", "note": "Its own record lists a doubt.", "r²SCAN+rVV10": 0.83, "HSE06-D3(BJ)": 0.72, "rev-vdW-DF2": 0.27, "RPBE": 0.12}, {"member": "strained by −1.5% in its plane", "r²SCAN+rVV10": 0.99, "HSE06-D3(BJ)": 0.93, "rev-vdW-DF2": 0.6, "RPBE": 0.44}, {"member": "none", "r²SCAN+rVV10": 1.01, "HSE06-D3(BJ)": 0.96, "rev-vdW-DF2": 0.63, "RPBE": 0.47}, {"member": "strained by +1.5% in its plane", "r²SCAN+rVV10": 1.04, "HSE06-D3(BJ)": 0.98, "rev-vdW-DF2": 0.65, "RPBE": 0.5}], "agreement": {"margin": 0.03, "all methods but RPBE": {"on_each_member's_sign": {"agree": 4, "disagree": 0}, "on_each_pair's_order": {"agree": 4, "disagree": 0, "too_close_to_tell": 2}}, "all methods": {"on_each_member's_sign": {"agree": 4, "disagree": 0}, "on_each_pair's_order": {"agree": 4, "disagree": 0, "too_close_to_tell": 2}}, "HSE06-D3(BJ) against r²SCAN+rVV10": {"on_each_member's_sign": {"agree": 4, "disagree": 0}, "on_each_pair's_order": {"agree": 4, "disagree": 0, "too_close_to_tell": 2}, "mean_difference": -0.07, "mean_absolute_difference_as_percent_of_the_mean_size": 7.2, "mean_absolute_difference_in_changes_between_members_as_percent_of_their_mean_size": 27.7}, "rev-vdW-DF2 against r²SCAN+rVV10": {"on_each_member's_sign": {"agree": 4, "disagree": 0}, "on_each_pair's_order": {"agree": 4, "disagree": 0, "too_close_to_tell": 2}, "mean_difference": -0.43, "mean_absolute_difference_as_percent_of_the_mean_size": 44.4, "mean_absolute_difference_in_changes_between_members_as_percent_of_their_mean_size": 83.1}, "RPBE against r²SCAN+rVV10": {"on_each_member's_sign": {"agree": 4, "disagree": 0}, "on_each_pair's_order": {"agree": 4, "disagree": 0, "too_close_to_tell": 2}, "mean_difference": -0.585, "mean_absolute_difference_as_percent_of_the_mean_size": 60.5, "mean_absolute_difference_in_changes_between_members_as_percent_of_their_mean_size": 80.0}}}]}